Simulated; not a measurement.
{"formula": "Ca3Ni4Zn2", "space_group": "C2/m", "property": "orbital make-up of the electronic states", "method": {"name": "r²SCAN, with Löwdin's projections of the states", "program": "our DFT code", "known_error": "In our tests on 61 crystals, our DFT code and VASP agreed within 0.05 eV on a centre and 1 point on a share nine times in ten, but another choice of orbitals often changes a share by 10 to 60% of itself, and typically moves a centre by 0.1 eV, or by 0.3 for an early metal's d and 0.7 for a metal's p."}, "notes": ["Our DFT code projects the states on free atoms' orbitals, made orthogonal by Löwdin's method, and our own script averages over energy, so counts and shares are approximate.", "A shell's centre is the mean energy of the middle 80% of its filled states, over all its element's atoms, and its marks are the means around their 10% and 90% points. Its count includes its share of the bonds, so a formally empty shell has one too.", "In our tests against measurement (in arXiv:1505.05245 and arXiv:2007.11150), r²SCAN put the d states of Zn and Cd 1.6 to 3.2 eV too high.", "Energies are from the Fermi level, and states are counted down to −12 eV, or −17 for Zn 3d. A shell may have gaps between its marks, so its centre is a mean and needn't be a level. Weight in a distant band can pull a mark far out, and the centre too.", "Densities of states are of both spins, and are converged to about 5%, except beside narrow peaks and in dips. Those at the Fermi level are averaged over about 0.1 eV, so beside a steep edge they take in its tail.", "The rest of the states lies in shells that aren't named, such as most elements' outer s, or in no orbital, as between the atoms. Most metals' empty p shells aren't projected on, so their neighbours' counts and shares take in part of that weight.", "The empty d shell of Ca is projected on for the shares, and not for the counts.", "The d shell of Ca is wide enough to take in part of the neighbours' states, so its weight at the Fermi level can be too high."], "structure": {"cell": {"a": 10.156, "b": 4.116, "c": 8.049, "beta": 102.2}, "sites": [["Ca", "2a", 0, 0, 0], ["Ca", "4i", 0.3756, 0, 0.6227], ["Ni", "4i", 0.0857, 0, 0.6343], ["Ni", "4i", 0.2498, 0, 0.9175], ["Zn", "4i", 0.3226, 0, 0.2248]], "relaxed_in": "r²SCAN", "starting_structure": "a calculated one from the Alexandria database"}, "values": {"filled_shells": {"Ni 3d": {"electrons_per_atom": 9.1, "centre_eV": -1.62, "lower_mark_eV": -2.6, "upper_mark_eV": -0.7}, "Zn 3d": {"electrons_per_atom": 10.0, "centre_eV": -7.3, "lower_mark_eV": -7.5, "upper_mark_eV": -7.2}}, "states_at_the_fermi_level_per_eV_per_atom": 0.47, "mean_states_per_eV_per_atom_in_ranges_from_the_fermi_level": {"−1.5 to 0 eV": 1.46, "−0.3 to 0 eV": 0.53, "0 to 0.3 eV": 0.5, "0 to 1.5 eV": 0.56}, "shares_at_the_fermi_level_percent": {"Ni 3d": 45, "Ca 3d": 19, "Zn 3d": 1, "the rest": 36}, "states_at_the_fermi_level_per_eV_per_atom_of_its_element": {"Ca 3d": 0.26, "Ni 3d": 0.48, "Zn 3d": 0.013}}, "ground_state": {"method": "r²SCAN", "program": "our DFT code", "energy_above_hull_meV_per_atom": 0, "magnetic_order": "none"}, "notes_on_the_results": {"notes": ["Within 1.5 eV of the Fermi level the density of states, per eV and atom and averaged over about 0.1 eV, is highest (3.29) at −1.30 eV. It stays above half of that from −2.28 to −1.07 eV, which reaches beyond those 1.5 eV. Within 1.5 eV of the Fermi level it is lowest (0.46) at +0.05 eV."]}, "run_times": {"this_property": ["Our DFT code, r²SCAN single point with density of states, 2 runs (9 atoms, 405 k-points, 2,601-point k-mesh for the density of states): 51 to 57 s each on 16 vCPUs (AMD EPYC).", "Of these, the runs added for the analysis of the shells (methods run: r²SCAN) used 14 vCPU-minutes.", "Of these, the runs added for the analysis of the Fermi level (methods run: r²SCAN) used 15 vCPU-minutes.", "A calculation may also rest on runs that weren't added for it."]}}